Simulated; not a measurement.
{"material": "amorphous Si₂₉In₁₇Te₅₄", "family": "selector and phase-change alloys", "design": {"base": "Te", "second": "Si", "second_percent": 29, "third": "In", "third_percent": 17, "fourth": null, "fourth_percent": 0}, "nominal_atomic_percent": {"In": 17.0, "Si": 29.0, "Te": 54.0}, "method": "One cell of this glass, which learned potentials quenched from the melt and DFT then relaxed. One cell's values scatter about the glass's. The melts were cooled under a load, which was chosen to bring six trial glasses near their measured densities. So fast a quench leaves more disorder than a real glass has, and the composition may really crystallise or unmix. VASP then calculated the cells in r²SCAN+rVV10 at one k-point, without spin. A cell counts as relaxed if no force is over 0.15 eV/Å. A learned potential proposes how the ions follow a strain or a field, and directions in which it slides are pinned. That can leave one cell's modulus a fifth too high. The moduli are Voigt's averages, an upper bound. Neighbours are counted within 0.4 Å of the sum of their covalent radii but not across four-membered rings, and their means are over the atoms. The mean bond length averages each kind of bond's median. The formation energy is from the elements' crystals and molecules, whose runs had their own cutoff and k-meshes, with no correction. The electrons' responses are plain r²SCAN's. The spectrum is of independent electrons on a finer mesh, with the empty bands raised by HSE06's shift. Tauc's line is fitted where α is 100,000 to 400,000 per cm. The index is at 1550 nm, from that spectrum alone. The index leaves out the defects' absorption, below the Tauc gap or under 0.25 eV in r²SCAN. A nearly gapless cell's index can be a fifth from the others'.", "check_against_measurements": {"summary": "Against measurements on chalcogenide films and glasses, this method's mean error, and its root-mean-square error in a change, were: density 3% low and 4% (32 cases, and 1 with no value); Young's modulus 14% low and 20% (32 cases); index 7% high and 11% (18 cases); dielectric constant κ 4% high and 24% (8 cases, and 2 with no value); Tauc gap 22% low and 29% (27 cases). Over amorphous materials of all sorts, they were 1% high and 2% for 50 bond lengths, and 1% high and 13% for 53 coordination numbers. Between like materials the Tauc gap did no better than predicting no change. There were too few cases to judge dielectric constant κ. No formation energy or thermal conductivity was compared.", "properties": {"density": {"bar": "met", "least_change_taken_as_resolved": "10%"}, "Young's modulus": {"bar": "missed, with an error in a change of 20%, against a bar of 13% and 44% for predicting no change", "least_change_taken_as_resolved": "22%"}, "refractive index": {"bar": "missed, with an error in a change of 11%, against a bar of 3.5% and 22% for predicting no change", "least_change_taken_as_resolved": "13%"}, "mean bond length": {"bar": "missed, with an error in a change of 2.7% among films, against a bar of 2% and 22% for predicting no change", "least_change_taken_as_resolved": "4%"}, "mean coordination number": {"bar": "missed, with an error in a change of 13% (15% among films), against a bar of 10% and 69% for predicting no change", "least_change_taken_as_resolved": "17%"}}, "failed": {"Tauc gap, between like materials": "an error in a change of 29%, against a bar of 9% and 24% for predicting no change"}}, "atoms_in_the_cell": {"In": 18, "Si": 30, "Te": 56}, "density_g_per_cm3": 4.811, "youngs_modulus_gpa": 26.086, "mean_coordination": 2.923, "mean_bond_length_angstrom": 2.632, "formation_energy_ev_per_atom": -0.097, "bulk_modulus_gpa": 19.065, "shear_modulus_gpa": 10.254, "failures": [], "structure_from_the_learned_potential": {"cubic_cell_side_angstrom": 15.051, "positions_angstrom": {"In": [[12.886, 13.078, 13.101], [12.545, 12.444, 4.143], [8.147, 3.093, 2.152], [13.369, 7.481, 9.179], [0.858, 14.804, 3.761], [0.61, 14.73, 7.572], [4.753, 8.802, 3.969], [11.74, 0.125, 9.75], [0.746, 9.925, 7.005], [1.429, 12.933, 13.965], [10.549, 9.436, 8.286], [12.042, 10.136, 0.982], [8.428, 14.574, 4.562], [13.415, 11.769, 9.374], [8.808, 10.258, 4.556], [12.656, 7.944, 3.788], [7.486, 2.291, 7.305], [9.6, 2.262, 14.046]], "Si": [[6.214, 4.105, 0.736], [5.456, 4.48, 9.883], [3.051, 10.052, 13.96], [5.049, 5.566, 2.161], [4.482, 6.275, 12.871], [4.967, 6.655, 10.621], [12.42, 4.749, 12.55], [5.636, 14.743, 12.786], [1.84, 5.369, 9.558], [14.804, 5.408, 8.505], [3.925, 2.609, 13.244], [3.431, 13.015, 6.136], [11.854, 5.455, 0.427], [11.307, 3.041, 3.38], [1.117, 4.696, 11.661], [5.79, 12.372, 12.628], [6.617, 9.333, 8.053], [3.668, 1.947, 2.264], [13.949, 3.335, 9.409], [4.275, 8.073, 14.361], [5.729, 3.187, 11.857], [2.778, 4.661, 13.284], [5.192, 11.481, 6.202], [10.282, 3.218, 5.476], [3.398, 6.893, 1.168], [13.254, 5.597, 4.914], [4.184, 0.132, 5.728], [9.477, 12.252, 13.382], [6.096, 11.296, 14.671], [4.874, 2.285, 0.294]], "Te": [[5.536, 0.448, 7.83], [10.222, 12.306, 5.675], [13.846, 13.829, 0.542], [12.772, 8.921, 6.623], [3.466, 3.702, 8.518], [5.154, 0.182, 3.395], [14.341, 6.367, 12.252], [6.804, 8.375, 10.407], [7.761, 4.555, 8.926], [10.192, 1.127, 2.148], [10.439, 14.532, 12.87], [13.739, 3.591, 3.39], [1.708, 5.15, 0.448], [6.209, 11.327, 3.854], [3.249, 0.381, 12.276], [1.467, 1.14, 1.423], [2.036, 12.26, 4.207], [3.672, 11.283, 11.769], [2.651, 13.032, 8.538], [14.965, 9.625, 10.067], [10.772, 7.401, 10.113], [6.409, 0.272, 0.092], [8.436, 8.286, 6.631], [10.025, 1.097, 6.836], [11.394, 5.144, 6.642], [6.795, 5.057, 13.43], [13.626, 1.671, 7.579], [6.806, 11.879, 8.08], [6.683, 8.844, 14.521], [11.446, 10.548, 13.173], [2.048, 1.473, 5.778], [10.256, 5.188, 2.409], [0.466, 5.547, 6.093], [10.526, 6.149, 13.451], [7.861, 3.863, 4.929], [13.449, 7.297, 0.943], [0.268, 2.361, 11.325], [10.083, 8.756, 2.574], [2.262, 8.276, 2.914], [13.2, 0.09, 4.196], [11.367, 12.921, 1.452], [8.264, 12.208, 0.581], [0.646, 9.887, 14.074], [7.166, 1.178, 11.304], [3.909, 11.55, 0.822], [14.1, 10.358, 3.019], [2.78, 7.674, 9.918], [3.91, 3.981, 3.795], [11.61, 3.585, 10.444], [10.679, 11.962, 9.5], [14.137, 12.504, 6.772], [7.914, 11.786, 11.432], [6.713, 6.986, 3.353], [4.286, 9.166, 6.894], [12.914, 3.299, 14.593], [14.537, 13.796, 10.996]]}}, "structure_relaxed_by_dft": {"cubic_cell_side_angstrom": 15.141, "positions_angstrom": {"In": [[12.894, 13.146, 13.192], [12.762, 12.541, 4.231], [7.383, 2.649, 2.794], [13.586, 7.463, 9.148], [0.948, 14.844, 3.775], [0.749, 14.814, 7.57], [4.203, 9.302, 3.793], [11.736, 0.084, 9.862], [0.86, 9.706, 6.9], [1.346, 12.881, 13.914], [10.624, 9.456, 8.344], [12.022, 10.248, 1.098], [8.341, 14.555, 4.956], [13.582, 11.779, 9.355], [8.914, 10.402, 4.698], [12.742, 8.003, 3.805], [7.589, 2.484, 7.446], [9.587, 2.461, 14.567]], "Si": [[6.178, 4.107, 0.876], [5.585, 4.501, 10.033], [3.107, 10.006, 14.01], [4.974, 5.676, 2.152], [4.63, 6.258, 12.988], [5.102, 6.691, 10.738], [12.542, 4.774, 12.492], [5.696, 14.815, 12.809], [1.96, 5.354, 9.477], [14.985, 5.335, 8.44], [3.998, 2.588, 13.236], [3.695, 13.141, 6.163], [11.784, 5.581, 0.31], [10.929, 3.271, 3.257], [1.239, 4.695, 11.58], [5.878, 12.421, 12.782], [6.588, 9.434, 8.237], [3.673, 1.967, 2.224], [14.121, 3.285, 9.401], [4.317, 8.049, 14.47], [5.878, 3.159, 11.967], [2.882, 4.65, 13.227], [5.436, 11.566, 6.239], [10.153, 3.519, 5.455], [3.278, 6.863, 1.11], [13.249, 5.616, 4.856], [4.352, 0.223, 5.793], [9.529, 12.362, 13.586], [6.163, 11.331, 14.84], [4.856, 2.325, 0.243]], "Te": [[5.67, 0.559, 7.908], [10.407, 12.479, 5.758], [14.024, 13.762, 0.53], [12.87, 8.988, 6.657], [3.668, 3.671, 8.587], [5.435, 0.375, 3.44], [14.53, 6.338, 12.197], [6.94, 8.397, 10.606], [7.935, 4.649, 9.19], [9.84, 1.118, 2.43], [10.488, 14.675, 13.15], [13.424, 3.558, 3.325], [1.686, 5.103, 0.243], [6.475, 11.595, 3.921], [3.31, 0.365, 12.266], [1.574, 0.985, 1.36], [2.253, 12.356, 4.266], [3.776, 11.327, 11.878], [2.886, 13.274, 8.567], [0.033, 9.634, 10.04], [10.936, 7.236, 9.982], [6.38, 0.293, 0.036], [8.451, 8.43, 6.742], [10.133, 1.374, 6.824], [11.385, 5.381, 6.603], [6.913, 4.999, 13.637], [13.747, 1.546, 7.634], [6.961, 11.982, 8.213], [6.715, 8.874, 14.667], [11.443, 10.6, 13.353], [2.17, 1.51, 5.742], [9.843, 5.116, 1.891], [0.409, 5.403, 5.979], [10.716, 6.344, 13.27], [7.699, 4.247, 5.149], [13.415, 7.362, 0.928], [0.302, 2.379, 11.396], [10.125, 8.803, 2.73], [1.84, 7.955, 2.791], [13.384, 0.109, 4.21], [11.478, 13.069, 1.551], [8.327, 12.25, 0.703], [0.695, 9.856, 14.05], [7.294, 1.165, 11.374], [3.938, 11.428, 0.879], [14.219, 10.412, 3.035], [2.92, 7.652, 9.935], [3.799, 4.033, 3.726], [11.755, 3.564, 10.397], [10.836, 11.967, 9.617], [14.49, 12.476, 6.787], [8.028, 11.824, 11.609], [6.337, 7.322, 3.386], [4.364, 9.289, 6.823], [12.881, 3.398, 14.632], [14.588, 13.823, 11.091]]}}, "run_times": ["melt and quench on a learned NEP in LAMMPS, and an anneal on PET-MAD-S 1.6, 6 runs (96 to 104 atoms): 919 to 1,033 s each on 4 vCPUs (AMD EPYC).", "r²SCAN+rVV10 relaxation in VASP, 6 runs (96 to 104 atoms): 443 to 1,736 s each on 16 vCPUs (AMD EPYC, Intel Xeon).", "r²SCAN response to a field in VASP, 3 runs (96 to 104 atoms): 1,094 to 3,763 s each on 16 vCPUs (AMD EPYC, Intel Xeon).", "r²SCAN+rVV10 force constants in VASP, 3 runs (96 to 104 atoms): 617 to 781 s each on 16 vCPUs (AMD EPYC, Intel Xeon).", "r²SCAN+rVV10 elastic constants in VASP, 6 runs (96 to 104 atoms): 748 to 1,808 s each on 16 vCPUs (AMD EPYC).", "HSE06 levels in VASP, 4 runs (96 to 104 atoms): 144 to 205 s each on 16 vCPUs (AMD EPYC, Intel Xeon).", "r²SCAN optical spectrum in VASP, 4 runs (96 to 104 atoms): 528 to 795 s each on 16 vCPUs (AMD EPYC, Intel Xeon).", "r²SCAN response to a field in VASP, with no result: 58 s on 16 vCPUs (Intel Xeon)."]}